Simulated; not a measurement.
{"material": "amorphous Al₅₆Hf₃₄Ti₁₀ oxide", "nominal_atomic_percent": {"Al": 20.59, "Hf": 12.5, "O": 63.24, "Ti": 3.68}, "how_its_cells_were_made": "The learned potential PET-MAD-S 1.6 cooled 6 melts of about 99 atoms (starting temperature 3900 to 4400 K) at 86 to 97 K/ps, with its pressure corrected to DFT's, to 45% of their starting temperature, and then to 300 K in a few ps. VASP, in r²SCAN+rVV10 without spin, then relaxed each glass's atoms and volume at 0 K. Springs kept the hot anions from pairing. So fast a quench leaves more disorder than a real glass has, and the composition may really crystallise or unmix.", "cell": "Number 1 of 6. One cell's values scatter about the glass's.", "atoms_in_the_cell": {"Al": 20, "Hf": 12, "O": 62, "Ti": 4}, "structure": {"method": "A learned potential's quench, last relaxed in r²SCAN+rVV10 by our DFT code.", "cubic_cell_side_angstrom": 10.297, "positions_angstrom": {"Al": [[8.22, 6.02, 4.88], [0.37, 10.22, 1.81], [1.45, 7.69, 0.47], [0.71, 5.72, 3.99], [4.2, 6.74, 1.6], [9.17, 9.38, 4.03], [0.11, 5.28, 6.97], [2.47, 1.44, 3.32], [2.72, 5.05, 8.86], [4.81, 3.39, 5.47], [3.54, 6.0, 4.48], [9.64, 2.27, 3.59], [6.55, 0.72, 4.65], [3.96, 2.33, 8.38], [2.07, 8.52, 3.41], [7.52, 3.65, 5.75], [2.66, 0.5, 0.32], [7.21, 4.11, 2.49], [5.26, 6.16, 6.81], [2.28, 4.11, 1.69]], "Hf": [[6.01, 9.93, 1.31], [9.08, 1.31, 6.83], [8.83, 7.48, 1.88], [3.69, 7.91, 8.81], [9.78, 4.64, 1.1], [7.33, 3.67, 9.11], [1.9, 3.06, 5.79], [8.8, 9.66, 9.39], [3.61, 9.85, 5.81], [4.81, 3.1, 1.09], [7.54, 8.61, 6.48], [0.72, 2.43, 9.21]], "O": [[8.9, 3.28, 2.37], [9.44, 6.35, 3.67], [1.08, 2.28, 4.03], [5.68, 2.29, 8.98], [7.87, 2.83, 7.36], [0.06, 6.56, 0.84], [5.29, 8.25, 2.09], [3.81, 8.92, 4.0], [8.72, 5.21, 6.4], [2.0, 6.83, 4.27], [1.28, 3.91, 0.27], [10.01, 9.71, 7.54], [7.97, 5.64, 1.63], [5.76, 9.55, 5.42], [2.27, 6.61, 9.62], [8.17, 0.08, 5.26], [4.43, 0.92, 0.77], [7.39, 0.08, 7.65], [6.78, 3.52, 0.72], [0.18, 8.63, 2.92], [6.9, 7.13, 5.26], [10.13, 9.04, 0.51], [2.49, 9.09, 10.07], [5.76, 7.66, 7.68], [3.74, 4.98, 1.42], [0.8, 4.71, 5.42], [2.11, 10.24, 2.43], [1.59, 9.42, 5.07], [0.69, 2.0, 7.02], [5.58, 3.47, 2.84], [1.32, 4.29, 7.94], [9.36, 8.26, 5.5], [3.29, 1.38, 4.89], [7.54, 8.26, 0.45], [2.67, 8.78, 7.26], [4.96, 6.87, 10.25], [5.89, 4.58, 6.31], [0.6, 6.92, 7.25], [7.26, 0.45, 10.22], [3.66, 3.03, 6.83], [8.91, 2.54, 5.15], [9.26, 3.86, 9.61], [2.56, 1.49, 9.09], [8.16, 8.02, 8.33], [4.78, 6.34, 3.28], [0.98, 4.69, 2.63], [6.92, 5.55, 8.88], [2.56, 7.54, 1.88], [4.5, 0.59, 7.48], [0.94, 1.16, 0.62], [9.37, 1.31, 8.95], [7.48, 4.6, 4.21], [9.53, 0.6, 3.01], [5.27, 9.23, 9.54], [4.42, 7.06, 5.54], [2.99, 2.57, 2.1], [3.42, 4.28, 4.73], [6.27, 0.6, 2.96], [3.76, 3.75, 9.5], [7.77, 8.59, 3.2], [3.81, 5.99, 7.82], [6.18, 2.28, 5.33]], "Ti": [[6.6, 7.25, 9.39], [5.47, 7.99, 3.97], [5.91, 0.44, 8.67], [0.75, 8.55, 6.58]]}}, "density": {"method": "The volume that VASP's r²SCAN+rVV10 gave after the learned potential's quench.", "known_error": "It was 4% from the measured density (root mean square) in 45 oxide glasses and dense films.", "g_per_cm3": 5.88}, "thermal_conductivity": {"method": "Calculated by the harmonic theory of Allen and Feldman, in r²SCAN+rVV10 without spin, by our plane-wave PAW DFT code. That relaxed the cell's atoms again at its volume, to 0.003 eV/Å, and found its force constants by perturbation theory, at 500 eV and Γ. They were interpolated to 4×4×4 wavevectors, with the long-ranged forces of the Born charges. A mode's diffusivity sums its couplings to the others by the heat flux, and we gave that sum's delta function a Gaussian's standard deviation of 1.4 meV, which is four spacings of the lower half of the modes. The modes have Bose–Einstein statistics, and the structure is frozen at every temperature. Anharmonicity, the long free paths of sound waves, any electrons' heat and a film's interfaces are left out.", "known_error": "It usually reads low, and it failed its check on films. For about 55 bulk oxide glasses at room temperature, it gave a median 0.8 of the measured value, and 0.65 to 1.1 for eight in ten. About a quarter of those were measured as diffusivities, which we multiplied by our own heat capacities. For 19 oxide and nitride films the median was 0.8 too, but that range was 0.5 to 1.6, and it predicted the changes between one laboratory's films no better than assuming none. In–Zn and In–Ga–Zn oxides read 0.45 to 0.75, and no oxide of Hf or Zr could be checked. Other temperatures are nearly unchecked, and the cold values can be much lower still, as Si₃N₄'s was at 100 K.", "at_300_k_w_per_m_k": 1.01, "along_x_y_and_z_at_300_k_w_per_m_k": [1.02, 1.0, 1.0], "by_temperature_w_per_m_k": {"100 K": 0.407, "150 K": 0.618, "200 K": 0.787, "250 K": 0.914, "300 K": 1.01, "400 K": 1.13, "500 K": 1.2, "600 K": 1.24}}, "dielectric_response": {"method": "Perturbation theory in r²SCAN+rVV10 by our DFT code, on a shifted 2×2×2 mesh, with the ions' part from the harmonic modes at Γ. One soft mode can dominate that part in a cell.", "known_error": "These weren't themselves checked against measurements. In 356 oxide cells both constants were a median 2% above those of a method in VASP, whose static constant erred by about 25% against measured oxides. That one was 1.6 to 1.8 times too high for five of nine films with much La or Zr, and only 0.4 to 0.6 of the four highest measured constants, those of Nb₂O₅, SrTa₂O₆, LaLuO₃ and a bismuth borate.", "electronic_dielectric_constant": 3.76, "static_dielectric_constant": 17.1, "mean_born_charges_e": {"Al": 2.97, "Hf": 4.77, "O": -2.17, "Ti": 4.47}}, "run_times": ["r²SCAN+rVV10 relaxation, perturbation theory with a field and Allen–Feldman sums in our DFT code (98 atoms): 493 s on 16 vCPUs (AMD EPYC)."]}